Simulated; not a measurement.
{"formula": "V5Se2S2", "space_group": "C2/m", "property": "magnetic moments under pressure", "method": {"name": "r²SCAN, from cells of slightly less and more volume with the shape and atoms relaxed, at 0 K", "program": "dft", "known_error": "In our tests of r²SCAN on three strongly magnetic metals, the net moment's fall with pressure was within 12% of the measured one in two of them, but three times too small in YFe₂, and in 29 crystals whose d ln m/d ln V was 1 or more, another meta-GGA found no magnetic order in half, and typically differed by a factor of two in the rest."}, "notes": ["r²SCAN can give V, Cr or Mn moments that are too large, or that the real metal lacks, and may then make it far too soft. In one test, on ten metals in which a third or more of the atoms were of those elements and had at least 1 μB, three bulk moduli were 24 to 43% below the measured ones, and the rest within 18%.", "The remaining notes are on the crystal's structure and ground state.", "r²SCAN can give a metal moments that are too large, or that the real one lacks, and can choose the wrong order.", "r²SCAN's large moments on V made several metals' volumes over 5% too large in our tests."], "caution": "The crystal's structure or ground state is in some doubt; see the notes after the results.", "structure": {"cell": {"a": 12.967, "b": 3.516, "c": 9.103, "beta": 133.08}, "sites": [["V", "2a", 0, 0, 0], ["V", "4i", 0.3112, 0, 0.6975], ["V", "4i", 0.3813, 0, 0.0777], ["Se", "4i", 0.0626, 0, 0.3463], ["S", "4i", 0.2564, 0, 0.1873]], "relaxed_in": "r²SCAN", "starting_structure": "a calculated one, made by putting other elements into a structure from the Materials Project or the Crystallography Open Database and relaxing it with the learned potential PET-OMat"}, "values": {"log_moment_slope_with_log_volume": 1.16, "hydrostatic_bulk_modulus_GPa": 56.0}, "ground_state": {"method": "r²SCAN", "program": "dft", "energy_above_hull_meV_per_atom": 83, "magnetic_order": "antiferromagnetic"}, "notes_on_the_results": {"notes": ["With 2% less and more volume (steps of 0.02 in ln V), and the shape and atoms relaxed, in the same magnetic order, the pressure changes by +1.19 and −1.05 GPa, which is a bulk modulus of 56.0 GPa. Each 1% of volume changes a by 0.28%, b by 0.39% and c by 0.38%, and the angles too.", "The integral of the spin density's size, which is 1.26 μB per atom, changes by −2.42% when squeezed and by +2.22% when stretched, so d ln m/d ln V is 1.16.", "The remaining notes are on the crystal's structure and ground state.", "The ground state's bands, in r²SCAN, touch or overlap only slightly, and that functional can close a real gap."]}, "run_times": {"this_property": ["r²SCAN relaxation in a fixed cell, 7 runs (18 atoms, 288 k-points, spin-polarised): from 53 s (2 steps) to 1.7 min (5 steps) on 16 vCPUs (AMD EPYC), summing to 8.6 min."]}}